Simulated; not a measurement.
{"material": "amorphous Tb₀.₆In₀.₄O₁.₅ on monolayer WSe₂", "family": "amorphous insulators on monolayer channels", "design": {"channel": "WSe2", "host": "Tb", "guest": "In", "share": 0.4, "nitrogen": 0}, "what": "one cell of amorphous Tb₀.₆In₀.₄O₁.₅", "formula": "In16Tb24O60", "method": "Quenched from the melt with the learned potential PET-MAD, which also gave the vibrations, and relaxed with its cell in r²SCAN (our DFT code). The gap with vibrations is from one snapshot, so its difference from the gap at rest is noisy. A gap is at Γ. It passes over one filled level for every 20 anions, and up to as many empty ones that are spread over fewer than ten atoms. The optical permittivity is from r²SCAN in VASP.", "check_against_measurements": {"summary": "This method failed its check, against 20 barriers for holes by photoemission on MoS₂ and WS₂ of one or more layers. A change of insulator was 1.31 eV off (root mean square), where 0.5 was allowed and predicting no change gives 1.28. The values were 1.0 eV off, and the worst, one each of TiO₂ and ZnO, 2.5 eV. Three changes of channel on silica were 0.95 eV off, against 0.57. Six conduction edges by internal photoemission were from 0.4 eV too low to 1.4 eV too high. These figures are from before hydrogen was tethered to the anions in the melt. The channel's gap, which the barrier for electrons subtracts, is unchecked, as are the density, the permittivity and the bonds.", "properties": {}}, "known_limit": "Where our DFT code holds a lanthanide's 4f shell in the core, it uses pslibrary's PAW files with an added f projector. That projector was set by agreement with VASP, so a repeat in VASP isn't wholly independent.", "caveats": ["The learned potential treated Tb as Y. DFT has Tb with its 4f shell in the core, so the edges leave out any 4f levels.", "By our own rule, a cell is partly crystallised if its cations' strongest Bragg peak is over half a perfect crystal's. Glassy ones have 0.15 to 0.4 of it, and some lie between.", "The hybrid's gaps of these glasses can miss those of real films by about 2 eV either way. Silica's is 9.9 eV against a measured 8.9 (Afanas'ev and Stesmans, 2000)."], "quench_ps": 13.8, "partly_crystallised": true, "density_g_cm3": 7.264, "optical_permittivity_zz": 3.908, "gap_ev": {"r2scan": 2.896, "hse06": 3.855, "dielectric_dependent_pbe0": 4.64, "dielectric_dependent_pbe0_with_vibrations": 4.425}, "cations": {"In": {"anions_around": 5.312, "median_bond_angstrom": 2.146}, "Tb": {"anions_around": 6.125, "median_bond_angstrom": 2.287}}, "largest_force_left_ev_angstrom": 0.033, "structure_from_learned_potential": {"lattice_angstrom": [[11.41, 0.0, 0.0], [0.0, 11.41, 0.0], [0.0, 0.0, 11.41]], "sites_fractional": [["In", 0.1698, 0.647, 0.4078], ["O", 0.0723, 0.7672, 0.311], ["O", 0.5254, 0.5072, 0.5734], ["Tb", 0.147, 0.4087, 0.1436], ["In", 0.1004, 0.2031, 0.9476], ["Tb", 0.021, 0.1216, 0.6681], ["Tb", 0.6602, 0.6558, 0.137], ["Tb", 0.3352, 0.6675, 0.1823], ["O", 0.7993, 0.2871, 0.5286], ["O", 0.9355, 0.5009, 0.2672], ["O", 0.6455, 0.8659, 0.1616], ["Tb", 0.6912, 0.8698, 0.3635], ["O", 0.2436, 0.0663, 0.0329], ["Tb", 0.3146, 0.8841, 0.9573], ["O", 0.0988, 0.7637, 0.551], ["Tb", 0.6211, 0.0958, 0.1191], ["Tb", 0.0238, 0.9098, 0.4222], ["O", 0.8454, 0.7856, 0.4788], ["In", 0.8425, 0.1337, 0.9212], ["Tb", 0.3786, 0.1933, 0.9627], ["O", 0.6875, 0.465, 0.2784], ["O", 0.8986, 0.0076, 0.7735], ["Tb", 0.9694, 0.3774, 0.4259], ["O", 0.2345, 0.3182, 0.9973], ["Tb", 0.8572, 0.6083, 0.8991], ["In", 0.8517, 0.337, 0.7014], ["O", 0.3627, 0.7566, 0.6235], ["O", 0.882, 0.7564, 0.7536], ["Tb", 0.5987, 0.1249, 0.7063], ["In", 0.2128, 0.8489, 0.667], ["In", 0.4519, 0.3763, 0.6822], ["O", 0.4885, 0.0183, 0.996], ["Tb", 0.4299, 0.5986, 0.8951], ["O", 0.4671, 0.7865, 0.869], ["In", 0.7965, 0.6147, 0.3658], ["In", 0.8346, 0.3765, 0.1644], ["O", 0.4372, 0.2084, 0.7822], ["In", 0.3045, 0.1189, 0.6739], ["O", 0.1138, 0.2963, 0.3109], ["O", 0.361, 0.1243, 0.3205], ["In", 0.4812, 0.8767, 0.69], ["O", 0.5654, 0.2634, 0.5823], ["O", 0.8683, 0.2462, 0.3057], ["O", 0.9434, 0.7895, 0.0231], ["O", 0.1766, 0.2023, 0.7736], ["Tb", 0.9961, 0.1375, 0.2076], ["Tb", 0.4874, 0.6744, 0.4976], ["O", 0.7234, 0.2259, 0.8064], ["O", 0.8348, 0.5181, 0.5108], ["O", 0.2806, 0.6789, 0.9908], ["O", 0.9987, 0.2921, 0.0903], ["O", 0.7009, 0.7179, 0.9611], ["Tb", 0.7821, 0.8961, 0.6384], ["O", 0.5236, 0.2662, 0.0661], ["O", 0.3448, 0.6643, 0.3752], ["Tb", 0.1587, 0.4084, 0.6794], ["In", 0.1475, 0.6155, 0.8786], ["O", 0.7475, 0.9975, 0.9999], ["O", 0.9158, 0.031, 0.5305], ["O", 0.1029, 0.5102, 0.5081], ["O", 0.3239, 0.961, 0.7777], ["O", 0.8259, 0.7251, 0.2252], ["O", 0.3256, 0.409, 0.2302], ["O", 0.1405, 0.8074, 0.837], ["O", 0.5057, 0.3141, 0.3666], ["O", 0.1168, 0.0257, 0.2984], ["Tb", 0.5082, 0.4013, 0.1985], ["O", 0.3312, 0.855, 0.1533], ["In", 0.7974, 0.1265, 0.4253], ["In", 0.8319, 0.8908, 0.1266], ["O", 0.7594, 0.4997, 0.0439], ["In", 0.2721, 0.0115, 0.2125], ["O", 0.2822, 0.5221, 0.7853], ["In", 0.6117, 0.8777, 0.9448], ["O", 0.8718, 0.9817, 0.2833], ["O", 0.7815, 0.4686, 0.7968], ["O", 0.6194, 0.6889, 0.3455], ["Tb", 0.9549, 0.6459, 0.608], ["O", 0.6801, 0.0416, 0.5379], ["O", 0.0269, 0.5447, 0.7541], ["Tb", 0.0047, 0.6637, 0.167], ["O", 0.3037, 0.3091, 0.5805], ["O", 0.0144, 0.3039, 0.6029], ["O", 0.4461, 0.0388, 0.5907], ["O", 0.5167, 0.4385, 0.8419], ["Tb", 0.294, 0.2982, 0.3777], ["O", 0.9908, 0.0549, 0.0095], ["O", 0.6435, 0.0693, 0.3098], ["In", 0.9771, 0.8832, 0.875], ["O", 0.6366, 0.9426, 0.7694], ["O", 0.7564, 0.2351, 0.0623], ["Tb", 0.5157, 0.1304, 0.4371], ["O", 0.9574, 0.2428, 0.8275], ["O", 0.0296, 0.5556, 0.0055], ["O", 0.1703, 0.5837, 0.2186], ["Tb", 0.6688, 0.3687, 0.9272], ["O", 0.1608, 0.0115, 0.5937], ["O", 0.606, 0.8177, 0.5534], ["Tb", 0.6486, 0.3999, 0.4733], ["O", 0.4883, 0.5758, 0.0945]]}, "structure_after_r2scan": {"lattice_angstrom": [[12.076, 0.304, 0.232], [0.304, 11.228, 0.175], [0.232, 0.175, 11.162]], "sites_fractional": [["In", 0.1722, 0.633, 0.4012], ["O", 0.0079, 0.7051, 0.3706], ["O", 0.5057, 0.519, 0.5984], ["Tb", 0.1298, 0.415, 0.1368], ["In", 0.0718, 0.241, 0.9234], ["Tb", 0.0236, 0.1196, 0.6594], ["Tb", 0.6754, 0.6149, 0.1808], ["Tb", 0.3309, 0.6668, 0.1522], ["O", 0.7902, 0.3235, 0.5172], ["O", 0.9209, 0.4935, 0.2563], ["O", 0.6406, 0.9024, 0.1921], ["Tb", 0.6897, 0.904, 0.3803], ["O", 0.2912, 0.1115, 0.0539], ["Tb", 0.3686, 0.9461, 0.9639], ["O", 0.1277, 0.7635, 0.5395], ["Tb", 0.6286, 0.0994, 0.1146], ["Tb", 0.0074, 0.9013, 0.4107], ["O", 0.8381, 0.8045, 0.5071], ["In", 0.8436, 0.1328, 0.9133], ["Tb", 0.3624, 0.2795, 0.9807], ["O", 0.6743, 0.417, 0.2653], ["O", 0.9169, 0.0057, 0.7766], ["Tb", 0.9802, 0.3716, 0.4061], ["O", 0.1915, 0.3713, 0.9529], ["Tb", 0.8558, 0.6009, 0.9108], ["In", 0.866, 0.3812, 0.6763], ["O", 0.3765, 0.7405, 0.6452], ["O", 0.88, 0.7601, 0.7758], ["Tb", 0.5762, 0.1224, 0.7457], ["In", 0.2213, 0.8405, 0.6686], ["In", 0.429, 0.3689, 0.6821], ["O", 0.5289, 0.024, 0.9608], ["Tb", 0.4178, 0.61, 0.8117], ["O", 0.4875, 0.7859, 0.8686], ["In", 0.8283, 0.6398, 0.4168], ["In", 0.8268, 0.3588, 0.1668], ["O", 0.4065, 0.2079, 0.8008], ["In", 0.2961, 0.1114, 0.6856], ["O", 0.1159, 0.2771, 0.2899], ["O", 0.3584, 0.1223, 0.3394], ["In", 0.4914, 0.8698, 0.6787], ["O", 0.5614, 0.2637, 0.5983], ["O", 0.8865, 0.2342, 0.3064], ["O", 0.9593, 0.8102, 0.0492], ["O", 0.1592, 0.2087, 0.762], ["Tb", 0.0003, 0.1192, 0.1914], ["Tb", 0.4739, 0.6725, 0.4765], ["O", 0.7075, 0.214, 0.8183], ["O", 0.9052, 0.5294, 0.542], ["O", 0.2928, 0.6305, 0.9601], ["O", 0.9919, 0.2976, 0.0846], ["O", 0.7317, 0.7292, 0.0104], ["Tb", 0.8021, 0.922, 0.6573], ["O", 0.5314, 0.2711, 0.0611], ["O", 0.3362, 0.6597, 0.3589], ["Tb", 0.1609, 0.3881, 0.6541], ["In", 0.1543, 0.5692, 0.8791], ["O", 0.7559, 0.9893, 0.9888], ["O", 0.9188, 0.0404, 0.5245], ["O", 0.1559, 0.4564, 0.4604], ["O", 0.3048, 0.9453, 0.7871], ["O", 0.8084, 0.7278, 0.252], ["O", 0.3169, 0.3813, 0.1759], ["O", 0.1112, 0.7599, 0.7978], ["O", 0.4721, 0.3388, 0.3857], ["O", 0.1186, 0.9923, 0.2815], ["Tb", 0.5003, 0.3973, 0.2025], ["O", 0.3294, 0.8616, 0.141], ["In", 0.7889, 0.1518, 0.4371], ["In", 0.811, 0.8773, 0.1294], ["O", 0.756, 0.4893, 0.0441], ["In", 0.2789, 0.0209, 0.2253], ["O", 0.2846, 0.499, 0.7371], ["In", 0.6319, 0.8633, 0.9348], ["O", 0.8798, 0.9747, 0.2736], ["O", 0.7723, 0.4821, 0.7953], ["O", 0.6525, 0.6128, 0.4034], ["Tb", 0.9879, 0.6733, 0.6384], ["O", 0.6862, 0.0422, 0.5425], ["O", 0.0365, 0.5193, 0.7512], ["Tb", 0.9897, 0.6629, 0.1777], ["O", 0.3094, 0.2761, 0.5721], ["O", 0.013, 0.3003, 0.5848], ["O", 0.4503, 0.0419, 0.617], ["O", 0.4925, 0.4299, 0.8582], ["Tb", 0.2798, 0.3063, 0.3696], ["O", 0.007, 0.0697, 0.9888], ["O", 0.646, 0.1101, 0.3206], ["In", 0.9944, 0.8771, 0.8845], ["O", 0.641, 0.9242, 0.7534], ["O", 0.7624, 0.2258, 0.0614], ["Tb", 0.5051, 0.1434, 0.4541], ["O", 0.9353, 0.2568, 0.8088], ["O", 0.0197, 0.5592, 0.0088], ["O", 0.1631, 0.5983, 0.2089], ["Tb", 0.6618, 0.3711, 0.9215], ["O", 0.1694, 0.011, 0.5987], ["O", 0.5545, 0.8404, 0.4971], ["Tb", 0.6272, 0.4143, 0.4699], ["O", 0.5014, 0.5884, 0.1543]]}, "run_times": ["r²SCAN and HSE06 on the channel in our DFT code, 2 runs (3 to 12 atoms): 24 to 45 s each on 16 vCPUs (AMD EPYC, Intel Xeon).", "melt, quench and vibrations of the glass with PET-MAD, 6 runs (100 atoms): 1,605 to 2,419 s each on 4 vCPUs (AMD EPYC).", "r²SCAN relaxation of the glass in our DFT code, 6 runs (100 atoms): 94 to 527 s each on 16 vCPUs (AMD EPYC).", "levels of the glass in our DFT code, once with HSE06 and twice with dielectric-dependent PBE0, 6 runs (100 atoms): 306 to 399 s each on 16 vCPUs (AMD EPYC, Intel Xeon).", "melt and quench of the film with PET-MAD, 16 runs (137 atoms): 2,059 to 2,475 s each on 4 vCPUs (AMD EPYC).", "relaxation of the sheet on the film with PET-MAD and D3, 16 runs (173 atoms): 570 to 3,611 s each on 4 vCPUs (AMD EPYC).", "r²SCAN+rVV10 relaxation of the stack in our DFT code, 16 runs (173 atoms): 100 to 329 s each on 16 vCPUs (AMD EPYC, Intel Xeon)."]}